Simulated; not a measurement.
{"formula": "MgBe2Te3", "space_group": "Cc", "property": "point defect", "of": {"defect": "Mg on Be's site", "site": ["Be", "4a", 0.497, 0.2427, 0.9929]}, "method": {"name": "HSE06 supercell at one k-point, with the atoms held where r²SCAN+rVV10 left them after a search in PBEsol, and corrected for its size", "program": "VASP 6.6.1, with our DFT code for the band gap and the permittivities, and pydefect 0.10.1 for the correction"}, "notes": ["Charges from +2 to −2 were calculated, in a supercell of 48 atoms whose images lie 11.0 Å apart. There, at one mean-value k-point, away from Γ, VASP relaxed 17 defect structures with PBEsol, and then, with r²SCAN+rVV10, the best at each charge that the defect held. A relaxation stops, often at its first step in the second functional, once it is predicted to gain under 4 meV more in the first or 8 meV in the second, and that gain is counted. One that runs out of steps may have up to 50 meV left. The size correction (after Kumagai and Oba) uses a static permittivity of 8.2 to 8.3 by axis. Of two sites it is on the one that is lowest at a charge of 0, by 0.13 eV in PBEsol. Its other charges were started only there, and on another site its levels may differ.", "An electron that might trap itself beside it wasn't sought. Only the nearest neighbours are listed, so longer bonds may be left out.", "The remaining notes are on the crystal's structure and ground state.", "The gap in r²SCAN+rVV10 is typically 20 to 30% too narrow, by our tests.", "With spin–orbit coupling a gap in r²SCAN+rVV10 is usually too narrow, so it needn't be nearer the real one than the gap without."], "caution": "Some of these results are doubtful; see the notes after them.", "values": {"host_band_gap_eV": 2.76, "stable_charges": [0], "transition_levels": []}, "structure": {"cell": {"a": 7.219, "b": 12.614, "c": 7.152, "beta": 108.58}, "sites": [["Mg", "4a", 0, 0.0862, 0], ["Be", "4a", 0.0011, 0.4165, 0.9937], ["Be", "4a", 0.497, 0.2427, 0.9929], ["Te", "4a", 0.3554, 0.3986, 0.0976], ["Te", "4a", 0.3602, 0.233, 0.6262], ["Te", "4a", 0.4034, 0.08, 0.1295]], "relaxed_in": "r²SCAN+rVV10", "starting_structure": "a calculated one from the Alexandria database"}, "ground_state": {"method": "r²SCAN+rVV10", "program": "our DFT code", "energy_above_hull_meV_per_atom": 45, "magnetic_order": "none"}, "notes_on_the_results": {"notes": ["VASP then ran HSE06 on one of the defect's structures and on the perfect cell, with the atoms held. Those are the states that were stable in r²SCAN or might become so, and the hybrid hasn't tested any other charge. The valence-band top is the perfect cell's highest level, moved by r²SCAN's step from its k-point to the true top, and the gap of 2.8 eV is HSE06's by our DFT code. These values leave out spin–orbit coupling, which narrows the ground state's gap by 0.26 eV.", "The defect is neutral at every Fermi level, with no level found in the gap. No positive state was found to be stable in the gap. No negative state was found to be stable in the gap.", "Counting from the valence-band top, the study from r²SCAN+rVV10's energies, in the same gap, has no level in the gap.", "At a charge of 0, it has 4 Te at 2.68 to 2.72 Å, where Be had 4 Te at 2.44 to 2.51 Å.", "HSE06 often makes so wide a gap too narrow, by a few tenths of an eV or, in the widest, by over 2 eV, so levels may lie further from one edge or both than is given, and one just inside the true gap may be missed."], "on_the_method": {"known_error": "This sort of defect wasn't checked systematically, but donors' levels deeper than 0.1 eV were 0.3 eV from measured ones on average, and anion vacancies' 0.5 eV."}}, "run_times": {"this_property": ["Our DFT code, r²SCAN single point, 2 runs (12 atoms): 15 s (36 k-points) and 30 s (135 k-points) on 4 vCPUs (AMD EPYC).", "Our DFT code, r²SCAN single point with band energies (12 atoms, 36 k-points, bands at 79 k-points): 15 s on 16 vCPUs (AMD EPYC).", "Our DFT code, r²SCAN single point with band energies, 2 runs (12 atoms, 36 k-points): 17 s (bands at 8 k-points) and 21 s (bands at 20 k-points) on 4 vCPUs (AMD EPYC).", "Our DFT code, HSE06 single point with band energies (12 atoms, 36 k-points, bands at 1 k-point): 4.2 min on 16 vCPUs (Intel Xeon).", "Our DFT code, r²SCAN single point with band energies (12 atoms, 4×4×4 k-mesh, bands at 4 k-points): 16 s on 4 vCPUs (Intel Xeon 6975P-C).", "Our DFT code, r²SCAN DFPT Γ-point phonons, permittivity and Born charges with their ground state (12 atoms, 60 k-points, further k-points of its own for the field's response): 6.7 min on 4 vCPUs (Intel Xeon Platinum 8488C).", "pydefect, finite-size charge corrections, 14 runs: 2 to 3 s each on 4 vCPUs (AMD EPYC), summing to 29 s.", "Its runs, timed or not, include those on the perfect crystal, and the semilocal search for the defect's structures."]}}